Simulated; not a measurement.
{"formula": "Mg5Te4S", "space_group": "I-4m2", "property": "Raman spectrum", "method": {"name": "harmonic modes at Γ, from force constants by displacements in r²SCAN+rVV10, and Born charges and Raman tensors by perturbation theory in r²SCAN, with Placzek's formula for a powder's areas at 532 nm and 300 K, off resonance", "program": "The DFT code, with our own scripts for the modes, their symmetries and their areas", "known_error": "In our tests on 40 insulators, half of 110 measured Raman lines were met within 1.4%, and nine in ten within 7%; the line of largest area was the one that is measured strongest in 8 of 10 crystals (whose spectra we took from memory), and no efficiency was set against a measured one."}, "notes": ["Strongest means of largest area. Widths aren't calculated, and a narrow line may stand taller.", "Only a few kinds of bond are examined in naming a mode's motion, so it may also stretch others.", "Stability away from Γ wasn't calculated.", "The values leave out spin–orbit coupling.", "The remaining notes are on the crystal's structure and ground state.", "The gap in r²SCAN+rVV10 is typically 20 to 30% too narrow, by our tests.", "With spin–orbit coupling a gap in r²SCAN+rVV10 is usually too narrow, so it needn't be nearer the real one than the gap without."], "caution": "Some of these results are doubtful; see the notes after them.", "values": {"lines_allowed_by_symmetry": 18, "strongest_line_cm-1": 275, "strongest_line_percent_of_area": 60, "strongest_line_efficiency_1e-9_per_cm_per_sr": 190, "total_efficiency_1e-9_per_cm_per_sr": 320, "lines": [{"frequency_cm-1": 41, "symmetry": "E", "area_percent_of_strongest": null, "kinetic_energy_and_motion": "Te 77%, Mg 18%"}, {"frequency_cm-1": 42, "symmetry": "E", "area_percent_of_strongest": null, "kinetic_energy_and_motion": "Te 84%, Mg 16%"}, {"frequency_cm-1": 53, "symmetry": "E", "area_percent_of_strongest": "<1", "kinetic_energy_and_motion": "Te 83%, Mg 17%"}, {"frequency_cm-1": 69, "symmetry": "A1", "area_percent_of_strongest": 40, "kinetic_energy_and_motion": "Te 87%"}, {"frequency_cm-1": 83, "symmetry": "B2", "area_percent_of_strongest": "<1", "kinetic_energy_and_motion": "Te 77%"}, {"frequency_cm-1": 100, "symmetry": "E", "area_percent_of_strongest": "<1", "kinetic_energy_and_motion": "Mg 45%, S 39%, Te 17%"}, {"frequency_cm-1": 120, "symmetry": "A1", "area_percent_of_strongest": 6, "kinetic_energy_and_motion": "Te 97%"}, {"frequency_cm-1": 165, "symmetry": "B2", "area_percent_of_strongest": 2, "kinetic_energy_and_motion": "S 52%, Te 27%, Mg 20%"}, {"frequency_cm-1": 235, "symmetry": "E", "area_percent_of_strongest": "<1", "kinetic_energy_and_motion": "Mg 83%, Te 17%"}, {"frequency_cm-1": 239, "symmetry": "E", "area_percent_of_strongest": "<1", "kinetic_energy_and_motion": "Mg 84%, Te 16%"}, {"frequency_cm-1": 244, "symmetry": "E", "area_percent_of_strongest": 5, "kinetic_energy_and_motion": "Mg 84%, Te 16%"}, {"frequency_cm-1": 253, "symmetry": "B2", "area_percent_of_strongest": 2, "kinetic_energy_and_motion": "Mg 79%"}, {"frequency_cm-1": 255, "symmetry": "E", "area_percent_of_strongest": 6, "kinetic_energy_and_motion": "Mg 87%"}, {"frequency_cm-1": 275, "symmetry": "A1", "area_percent_of_strongest": 100, "kinetic_energy_and_motion": "Mg 94%"}, {"frequency_cm-1": 299, "symmetry": "B2", "area_percent_of_strongest": "<1", "kinetic_energy_and_motion": "Mg 97%"}, {"frequency_cm-1": 300, "symmetry": "A1", "area_percent_of_strongest": 2, "kinetic_energy_and_motion": "Mg 90%"}, {"frequency_cm-1": 301, "symmetry": "E", "area_percent_of_strongest": 3, "kinetic_energy_and_motion": "S 51%, Mg 49%; stretches Mg–S"}, {"frequency_cm-1": 318, "symmetry": "B2", "area_percent_of_strongest": "<1", "kinetic_energy_and_motion": "Mg 71%, S 26%"}], "optical_modes_by_where_symmetry_allows_them": {"Raman": "4A1", "Raman and infrared": "5B2 + 9E"}, "mean_electronic_permittivity": 4.83}, "structure": {"cell": {"a": 4.467, "c": 30.93}, "sites": [["Mg", "2a", 0, 0, 0], ["Mg", "4e", 0, 0, 0.2126], ["Mg", "4e", 0, 0, 0.3932], ["Te", "4f", 0, 0.5, 0.0534], ["Te", "4f", 0, 0.5, 0.6599], ["S", "2c", 0, 0.5, 0.25]], "relaxed_in": "r²SCAN+rVV10", "starting_structure": "a calculated one, made by putting other elements into a structure from the Materials Project or the Crystallography Open Database and relaxing it with the learned potential PET-OMat"}, "ground_state": {"method": "r²SCAN+rVV10", "program": "dft", "energy_above_hull_meV_per_atom": 38, "magnetic_order": "none"}, "notes_on_the_results": {"notes": ["Its lines under 50 cm⁻¹ aren't counted among the strongest, in the shares or in the efficiencies. They lie close to the laser's own line, and their areas go nearly as the inverse square of an unsure frequency. As calculated, and in percent of the strongest line above 50 cm⁻¹, those areas are under 1 at 41 and under 1 at 42 cm⁻¹.", "In the vibration at 275 cm⁻¹, with the largest move of an atom taken as 0.1 Å, the first-order changes of length include +0.05 Å for Mg–S (2.51 Å long) and −0.07 to +0.01 Å for Mg–Te (2.77 to 2.78 Å long).", "With a least direct gap of only 2.77 eV in r²SCAN+rVV10, the Raman strengths are rough, and in our test a gap of 1.2 eV gave ZnO the wrong strongest line. They grow fast as a gap narrows, so any error in the gap shows in them, and a laser of 2.33 eV that is near the real gap, or above it, gives other strengths, by resonance.", "Polar modes are given at their transverse frequencies, with only the Raman area that is scattered within about 15 cm⁻¹ of those. Their longitudinal and oblique waves scatter at other frequencies, up to 336 cm⁻¹, and are left out of the lines, the total and the shares."]}, "run_times": {"this_property": ["r²SCAN+rVV10 finite-difference Γ-point phonons with their ground state (10 atoms, 49 k-points): 68 s on 16 vCPUs (AMD EPYC).", "r²SCAN DFPT permittivity and Born charges with their ground state (10 atoms, 49 k-points, further k-points of its own for the field's response): 19 s on 16 vCPUs (AMD EPYC).", "r²SCAN DFPT Raman tensors and χ⁽²⁾ with their ground state (10 atoms, 25 k-points, 200-point k-mesh for the density and further k-points of its own for the field's response): 2.7 min on 16 vCPUs (AMD EPYC).", "Together these used 66 vCPU-minutes."]}}